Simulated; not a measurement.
{"formula": "CeCu2Se3", "space_group": "P2_1/m", "property": "electric field gradients and quadrupole couplings", "method": {"name": "r²SCAN+rVV10", "program": "dft", "known_error": "In our tests on 74 crystals, 83 quadrupole couplings of various elements lay typically 10% from the measured ones, and within 25% four times in five, though small ones can be far off."}, "notes": ["The gradients are for atoms at rest. Vzz is the tensor's principal value of largest size. A coupling is the size of eQVzz/h, for the isotope's tabulated quadrupole moment Q (Stone, IAEA, INDC(NDS)-0833, 2021). A site's number counts its element's sites in the structure's order.", "Spin–orbit coupling is left out, which can move the gradients at and beside Ce. In our tests it moved some heavy elements' by next to nothing, and Bi's in Bi₂Se₃ by over half.", "The remaining notes are on the crystal's structure and ground state.", "r²SCAN leaves the 4f electron of trivalent Ce at the Fermi level, which can make an insulator a metal. A partly filled 4f shell has several states in r²SCAN, and a calculation can end in one that is up to 0.1 eV per atom above the lowest.", "r²SCAN+rVV10 puts Cu's and Ag's filled d levels too high, so such a compound's gap is typically 0.6 to 1.1 eV too narrow, and can close."], "caution": "Some of these results are doubtful; see the notes after them.", "values": {"sites": {"Ce": {"Vzz_1e21_V_per_m2": null}, "Cu1": {"Vzz_1e21_V_per_m2": 5.26, "asymmetry": 0.26, "Vzz_axis": "at 85° to its shortest bond (to Se)", "isotope": "63Cu", "quadrupole_coupling_size_MHz": 28.0, "highest_NQR_line_MHz": 14.1}, "Cu2": {"Vzz_1e21_V_per_m2": 1.88, "asymmetry": 0.58, "Vzz_axis": "towards a neighbouring Se", "isotope": "63Cu", "quadrupole_coupling_size_MHz": 10.0, "highest_NQR_line_MHz": 5.28}, "Se1": {"Vzz_1e21_V_per_m2": -15.7, "asymmetry": 0.14}, "Se2": {"Vzz_1e21_V_per_m2": 8.38, "asymmetry": 0.94}, "Se3": {"Vzz_1e21_V_per_m2": 17.0, "asymmetry": 0.33}}}, "structure": {"cell": {"a": 6.819, "b": 4.045, "c": 9.878, "beta": 100.51}, "sites": [["Ce", "2e", 0.1688, 0.25, 0.1836], ["Cu", "2e", 0.2093, 0.25, 0.8493], ["Cu", "2e", 0.5859, 0.25, 0.582], ["Se", "2e", 0.5546, 0.25, 0.3319], ["Se", "2e", 0.7507, 0.25, 0.0176], ["Se", "2e", 0.9538, 0.25, 0.6508]], "relaxed_in": "r²SCAN+rVV10", "starting_structure": "a calculated one from the Alexandria database"}, "ground_state": {"method": "r²SCAN+rVV10", "program": "dft", "energy_above_hull_meV_per_atom": 109, "magnetic_order": "none"}, "notes_on_the_results": {"notes": ["In 10²¹ V/m², Vzz comes out as +6.77 (asymmetry 0.49) at Ce. That isn't given as a value, since the f shell may be partly filled, and this calculation can't be relied on for which of its orbitals are filled.", "By Löwdin's projections, Cu1's d orbitals hold 9.76 electrons, and dxy + dx²−y² − (dxz + dyz)/2 − dz² is −0.05, with z along the axis of Vzz; Cu2's d orbitals hold 9.74 electrons, and dxy + dx²−y² − (dxz + dyz)/2 − dz² is 0.00, with z along the axis of Vzz. These counts move charge from anions to cations, so they compare only between sites with like neighbours, and to about 0.03 electron. A positive imbalance makes Vzz more positive, but uneven p orbitals, which aren't counted, often outweigh it.", "Where the asymmetry is near 1, Vzz's sign and axis say little."]}, "run_times": {"this_property": ["r²SCAN+rVV10 single point with electric field gradients (12 atoms, 336 k-points): 51 s on 16 vCPUs (Intel Xeon).", "r²SCAN+rVV10 single point (12 atoms, 336 k-points): 71 s on 16 vCPUs (Intel Xeon).", "Together these used 33 vCPU-minutes."]}}